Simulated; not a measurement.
{"formula": "Y3GeOS", "space_group": "P2_1/m", "property": "plasma frequency and Fermi velocity", "method": {"name": "r²SCAN", "program": "The DFT code and BoltzTraP2 26.3.1", "known_error": "In our tests on 28 metals, its plasma frequencies missed the measured ones by 13% in the median and were mostly too high, most of all in the magnets Fe and FeSn, at 1.7 and 2.6 times the measured."}, "notes": ["BoltzTraP2 interpolated the bands from 584 irreducible k-points. The sums over the Fermi surface are at 300 K, without spin–orbit coupling. The plasma frequency is Drude's, unscreened. All electrons are taken to have one mean free path λ, which isn't calculated. Correlations that make electrons heavier are left out."], "structure": {"cell": {"a": 8.164, "b": 3.933, "c": 8.581, "beta": 100.99}, "sites": [["Y", "2e", 0.0928, 0.25, 0.3285], ["Y", "2e", 0.3246, 0.25, 0.9903], ["Y", "2e", 0.5999, 0.25, 0.355], ["Ge", "2e", 0.6685, 0.25, 0.7122], ["O", "2e", 0.5975, 0.25, 0.0932], ["S", "2e", 0.1511, 0.25, 0.6591]], "relaxed_in": "r²SCAN", "starting_structure": "a calculated one from the Alexandria database"}, "values": {"plasma_frequency_eV": 2.31, "rms_fermi_velocity_1e5_m_per_s": 4.08, "resistivity_times_mean_free_path_1e-16_ohm_m2": 39.3, "lowest_plasma_frequency_eV": 1.8, "highest_plasma_frequency_eV": 2.56, "resistivity_times_mean_free_path_along_best_axis_1e-16_ohm_m2": 33.1, "resistivity_times_mean_free_path_along_worst_axis_1e-16_ohm_m2": 58.9}, "ground_state": {"method": "r²SCAN", "program": "dft", "energy_above_hull_meV_per_atom": 87, "magnetic_order": "none"}, "notes_on_the_results": {"notes": ["The plasma frequency is 2.56 eV along b, 2.49 at 3° from the normal to the bc plane and 1.80 at 3° from c, with a root mean square of 2.31. On their own k-mesh, these sums have 0.28 states per eV and atom at the Fermi level.", "The resistivity times λ is 33.1 × 10⁻¹⁶ Ω m² along b, 34.2 at 7° from the normal to the bc plane and 58.9 at 7° from c, with a harmonic mean of 39.3."]}, "run_times": {"this_property": ["r²SCAN single point with band energies, 5 runs (12 atoms, 160 k-points): from 12 s (bands at 88 k-points) to 30 s (bands at 320 k-points) on 16 vCPUs, summing to 94 s.", "BoltzTraP2, band interpolation and Boltzmann transport, 3 runs (12 atoms): from 2 s (5 bands, 217 irreducible k-points) to 3 s (5 bands, 584 irreducible k-points) on 4 vCPUs (AMD EPYC), summing to 8 s.", "Together these used 26 vCPU-minutes."]}}